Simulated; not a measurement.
{"material": "amorphous SiO₂/largely crystalline HfO₂ with an oxide layer of 50% Ce and 50% Cs, at 3.6×10¹⁴ cations/cm²", "family": "thinner and thicker dipole layers between amorphous silica and largely crystalline hafnia", "design": {"dopant": "Ce", "codopant": "Cs", "share": 50, "cations": 4}, "added_cations_1e14_per_cm2": {"Ce": 1.81, "Cs": 1.81}, "method": "Learned potentials made this structure. NEP89 quenched the two films, and PET-MAD relaxed them, and then, with every mass set to 25 u, melted the middle of the stack at 5000 K, held it at 3200 K for 4.5 ps, cooled it to 1400 K in 9 ps and then to 100 K, and relaxed it. r²SCAN at 500 eV (PAW, Γ point, dipole correction) then relaxed it for up to 12 steps, towards 0.12 eV/Å. Atoms tagged 0 stayed where the potentials put them, and those tagged 2 moved as one body. The undoped stacks' and crystalline oxides' values were calculated beforehand in the DFT code, with the same PAW files. A threshold shift is the vacuum step of a blank, which is the same stack with a layer of HfO₂, less this stack's. The blank's layer has as many cations as this one. What HSE06 adds to the blank is taken from a blank with eight. No cell was tested for whether bonds still join the silica to the hafnia.", "check_against_measurements": "At this dose the method failed its check. With La, Al and Y, mean shifts from the blank were 0.165 V off, where predicting no shift gives 0.166, though the three came out in the measured order. From the stack with no layer, which wasn't the check's zero, they were 0.05 V off. The measured values were interpolated or scaled from other doses, and the other elements and quantities are unchecked at this one. No measured shift was compared for Ce. No measured shift was compared for Cs.", "limits": "There is no silicon channel, gate metal or fixed charge, and the layer was put at the interface by hand. The potentials have no explicit long-range electrostatics. PET-MAD's energies favour large dipoles more than r²SCAN's do, so it probably exaggerates differences between layers. The slab's free faces can set its gap. The melt's height is fixed by an assumed volume for each oxide, which the added thickness mostly repeats.", "note": "This is one small glass. Its step scatters from glass to glass by 0.6 to 1.2 V, depending on the layer, so only the mean of many is a prediction. A state's shares are as the DFT code divides it among the atoms, and another division would give other shares.", "zero_of_the_shifts": "The blank only adds HfO₂ to HfO₂, which should shift nothing, yet its vacuum step lies 0.21 ± 0.05 V from that of the stack with no layer, for an unknown cause. So the zero of these shifts is unsure by about that much, and those from the blank were mostly more negative than the measured ones.", "threshold_shift_of_all_cells_V": {"mean": -0.886, "standard_error": 0.075, "cells": 119, "mean_from_the_stack_with_no_layer": -0.658}, "r2SCAN": {"vacuum_step_hafnia_less_silica_eV": -1.192, "slab_gap_eV": 0.367, "highest_filled_state_shares": {"Si": 0.05, "O": 0.93, "Hf": 0.0, "Cs": 0.02, "Ce": 0.0}, "lowest_empty_state_shares": {"Si": 0.0, "O": 0.04, "Hf": 0.0, "Cs": 0.0, "Ce": 0.95}, "threshold_shift_V": -0.142, "largest_force_left_eV_per_angstrom": 0.114, "dopants": {"Ce": {"effective_coordination_number": 4.73, "oxygen_bond_angstrom": 2.238, "share_of_its_oxygens_on_Si": 0.36, "share_of_its_oxygens_on_Hf": 0.82}, "Cs": {"effective_coordination_number": 6.86, "oxygen_bond_angstrom": 3.16, "share_of_its_oxygens_on_Si": 0.71, "share_of_its_oxygens_on_Hf": 0.5}}, "Si_O_Si_bridges": 43, "oxygens_on_one_Si": 10, "O_O_bonds": 0}, "structure_from_the_learned_potentials": {"cell_angstrom": [10.5, 10.5, 28.0], "elements": "Si O O Si Si O O O O Si O O O Si O Si O Si O O O O Si O Si Si Si Si O O Si O O O Si Si Si Si O O O O Si O O O Si O O O O O O O O Si O O O O O O O O O Si O Si O Si O Si O O O Hf O O Hf O Hf Hf Hf O O Hf Hf O Hf O O O Hf O Hf O O O O O Hf Hf O O Hf O Hf O O O O O O Hf Hf O O Hf O O O O O Hf O Hf O O O Hf O Hf O O O Hf Hf O O Hf O O O O Cs Ce O O Cs O Ce O O", "tags": "011110101110101011011100011100110011010010000101001111111101111000100001212211212121211222211211112122212211112111122122121122222212211212112121111111111", "positions_angstrom": [[6.169, 8.598, 8.458], [0.496, 0.38, 11.777], [9.806, 3.243, 9.461], [9.618, 10.18, 11.101], [7.552, 6.067, 11.508], [3.147, 6.063, 6.699], [1.898, 3.541, 12.903], [7.966, 6.501, 5.955], [5.451, 8.277, 9.9], [5.817, 8.693, 14.222], [8.025, 5.95, 13.047], [3.481, 0.656, 8.118], [5.955, 6.313, 11.531], [1.668, 5.991, 7.389], [5.964, 8.783, 12.593], [1.436, 3.488, 6.09], [3.761, 7.664, 11.877], [1.848, 0.426, 12.628], [7.749, 8.847, 8.649], [0.201, 5.422, 13.605], [5.065, 1.246, 10.132], [1.331, 7.441, 11.476], [9.06, 3.06, 6.435], [9.16, 4.525, 7.08], [2.323, 1.757, 8.306], [9.57, 4.212, 10.686], [3.166, 4.353, 12.256], [1.49, 6.217, 10.417], [2.502, 4.258, 5.077], [5.231, 5.897, 5.299], [8.876, 7.943, 9.38], [8.01, 4.674, 10.805], [0.892, 1.212, 8.828], [1.892, 6.64, 8.869], [5.3, 7.812, 11.447], [8.196, 6.654, 14.501], [6.396, 6.218, 6.443], [2.362, 7.877, 12.647], [6.425, 4.864, 7.38], [9.197, 1.808, 7.469], [6.778, 7.438, 14.75], [5.918, 7.503, 7.298], [6.14, 3.351, 6.803], [2.119, 2.193, 6.754], [5.834, 2.175, 7.872], [2.909, 2.68, 9.523], [3.899, 4.96, 5.726], [2.026, 7.222, 14.127], [10.445, 3.09, 5.495], [4.702, 3.563, 6.054], [2.202, 9.415, 13.102], [3.005, 0.977, 11.664], [0.062, 5.463, 10.459], [10.464, 2.969, 14.592], [2.641, 5.238, 11.011], [3.789, 2.029, 10.747], [4.237, 3.258, 11.687], [9.085, 0.813, 10.011], [7.493, 2.953, 5.92], [3.973, 5.102, 13.408], [8.209, 7.246, 10.674], [9.999, 8.934, 9.999], [5.696, 4.972, 15.832], [9.209, 6.753, 8.287], [0.376, 6.528, 6.468], [5.028, 0.92, 8.537], [8.635, 9.857, 12.257], [9.854, 1.72, 8.951], [5.696, 10.062, 8.037], [9.309, 6.097, 6.838], [1.32, 4.409, 7.449], [0.332, 3.874, 13.303], [7.365, 10.063, 21.106], [5.777, 0.935, 18.372], [2.112, 2.327, 22.871], [5.616, 3.698, 21.396], [5.649, 6.333, 19.092], [2.127, 3.393, 19.31], [3.867, 6.282, 22.499], [1.05, 8.133, 16.673], [2.115, 3.697, 21.398], [3.687, 1.839, 18.65], [9.115, 8.949, 21.399], [0.357, 3.273, 17.275], [5.618, 5.137, 22.922], [7.458, 2.015, 18.842], [0.583, 7.642, 18.709], [7.364, 7.537, 20.914], [0.367, 6.284, 22.499], [0.362, 7.536, 20.914], [9.115, 7.578, 22.872], [3.068, 2.905, 17.015], [1.544, 2.353, 15.668], [5.617, 10.387, 22.921], [0.469, 6.48, 15.269], [2.181, 8.696, 19.25], [7.412, 3.247, 17.227], [9.084, 0.921, 18.636], [2.112, 7.577, 22.874], [4.298, 8.2, 14.526], [2.114, 8.948, 21.4], [7.367, 6.283, 22.498], [3.86, 7.536, 20.915], [8.72, 5.444, 15.521], [0.365, 1.034, 22.496], [0.365, 10.061, 21.108], [1.979, 4.702, 17.781], [5.532, 8.806, 19.241], [2.08, 0.868, 19.12], [9.445, 7.661, 14.661], [0.361, 2.285, 20.912], [4.085, 8.211, 17.077], [1.96, 5.016, 15.742], [9.077, 4.464, 17.307], [7.324, 7.619, 18.816], [9.115, 10.387, 22.922], [3.859, 2.285, 20.913], [5.535, 9.738, 17.251], [0.367, 4.813, 21.109], [2.116, 10.386, 22.923], [0.108, 5.898, 17.472], [5.613, 2.328, 22.867], [2.031, 6.225, 19.103], [3.837, 7.274, 18.861], [2.118, 5.135, 22.923], [3.866, 1.034, 22.497], [9.112, 2.328, 22.868], [3.866, 4.812, 21.108], [5.613, 7.578, 22.87], [9.116, 3.699, 21.396], [5.988, 9.987, 15.182], [7.366, 1.035, 22.495], [3.865, 10.061, 21.109], [9.219, 8.331, 19.228], [5.527, 3.372, 19.193], [5.615, 8.949, 21.398], [5.907, 4.796, 17.813], [7.361, 2.288, 20.911], [7.777, 5.783, 18.059], [0.375, 1.814, 18.788], [9.116, 5.137, 22.922], [7.25, 8.771, 17.257], [7.366, 4.814, 21.106], [0.946, 0.811, 16.681], [6.741, 3.01, 13.49], [4.057, 6.105, 15.263], [9.875, 3.433, 12.075], [3.882, 5.506, 17.597], [8.97, 10.451, 14.991], [3.71, 0.335, 16.961], [2.458, 9.573, 15.869], [1.983, 1.061, 14.15], [9.118, 3.5, 19.237]]}, "structure_after_r2SCAN": {"cell_angstrom": [10.5, 10.5, 28.0], "elements": "Si O O Si Si O O O O Si O O O Si O Si O Si O O O O Si O Si Si Si Si O O Si O O O Si Si Si Si O O O O Si O O O Si O O O O O O O O Si O O O O O O O O O Si O Si O Si O Si O O O Hf O O Hf O Hf Hf Hf O O Hf Hf O Hf O O O Hf O Hf O O O O O Hf Hf O O Hf O Hf O O O O O O Hf Hf O O Hf O O O O O Hf O Hf O O O Hf O Hf O O O Hf Hf O O Hf O O O O Cs Ce O O Cs O Ce O O", "tags": "011110101110101011011100011100110011010010000101001111111101111000100001212211212121211222211211112122212211112111122122121122222212211212112121111111111", "positions_angstrom": [[6.169, 8.598, 8.458], [0.503, 0.302, 11.749], [9.863, 3.249, 9.413], [9.613, 10.155, 11.083], [7.553, 5.976, 11.442], [3.147, 6.063, 6.699], [1.946, 3.459, 12.927], [7.966, 6.501, 5.955], [5.432, 8.232, 9.854], [5.934, 8.632, 14.093], [8.1, 5.837, 12.941], [3.481, 0.656, 8.118], [5.959, 6.225, 11.461], [1.668, 5.991, 7.389], [6.034, 8.736, 12.462], [1.436, 3.488, 6.09], [3.795, 7.588, 11.804], [1.883, 0.355, 12.539], [7.749, 8.847, 8.649], [0.308, 5.413, 13.461], [5.094, 1.251, 10.128], [1.354, 7.413, 11.463], [9.06, 3.06, 6.435], [9.16, 4.525, 7.08], [2.323, 1.757, 8.306], [9.592, 4.212, 10.631], [3.167, 4.311, 12.222], [1.477, 6.195, 10.401], [2.502, 4.258, 5.077], [5.231, 5.897, 5.299], [8.855, 7.921, 9.379], [8.013, 4.604, 10.698], [0.892, 1.212, 8.828], [1.892, 6.64, 8.869], [5.33, 7.729, 11.38], [8.277, 6.552, 14.379], [6.396, 6.218, 6.443], [2.425, 7.817, 12.604], [6.425, 4.864, 7.38], [9.197, 1.808, 7.469], [6.833, 7.323, 14.589], [5.918, 7.503, 7.298], [6.14, 3.351, 6.803], [2.119, 2.193, 6.754], [5.834, 2.175, 7.872], [2.934, 2.703, 9.486], [3.899, 4.96, 5.726], [2.127, 7.193, 14.093], [10.445, 3.09, 5.495], [4.702, 3.563, 6.054], [2.283, 9.366, 13.019], [2.993, 0.915, 11.531], [0.024, 5.501, 10.416], [10.495, 2.971, 14.552], [2.574, 5.146, 10.976], [3.788, 2.024, 10.704], [4.242, 3.216, 11.672], [9.078, 0.828, 10.022], [7.493, 2.953, 5.92], [3.967, 5.149, 13.298], [8.177, 7.21, 10.652], [9.972, 8.913, 10.01], [5.869, 4.932, 15.661], [9.209, 6.753, 8.287], [0.376, 6.528, 6.468], [5.028, 0.92, 8.537], [8.588, 9.934, 12.229], [9.854, 1.72, 8.951], [5.696, 10.062, 8.037], [9.309, 6.097, 6.838], [1.32, 4.409, 7.449], [0.359, 3.852, 13.244], [7.559, 9.874, 20.908], [6.008, 0.772, 18.203], [2.306, 2.138, 22.674], [5.81, 3.51, 21.199], [5.832, 6.169, 18.888], [2.324, 3.224, 19.113], [4.061, 6.094, 22.302], [1.167, 8.063, 16.52], [2.309, 3.508, 21.201], [3.921, 1.718, 18.449], [9.309, 8.76, 21.201], [0.554, 3.148, 17.132], [5.812, 4.948, 22.725], [7.699, 1.855, 18.649], [0.75, 7.487, 18.541], [7.558, 7.348, 20.717], [0.561, 6.095, 22.302], [0.556, 7.347, 20.717], [9.309, 7.39, 22.675], [3.276, 2.808, 16.82], [1.724, 2.396, 15.469], [5.811, 10.198, 22.724], [0.554, 6.416, 15.175], [2.358, 8.537, 19.057], [7.59, 3.083, 17.031], [9.314, 0.768, 18.396], [2.306, 7.388, 22.677], [4.399, 8.204, 14.405], [2.308, 8.759, 21.203], [7.561, 6.095, 22.301], [4.054, 7.347, 20.718], [8.852, 5.368, 15.386], [0.559, 0.846, 22.299], [0.559, 9.873, 20.911], [2.152, 4.574, 17.627], [5.718, 8.636, 19.045], [2.33, 0.711, 18.922], [9.516, 7.582, 14.534], [0.555, 2.097, 20.715], [4.214, 8.107, 16.913], [2.056, 4.855, 15.579], [9.244, 4.28, 17.084], [7.514, 7.43, 18.621], [9.309, 10.198, 22.725], [4.053, 2.097, 20.716], [5.722, 9.589, 17.105], [0.561, 4.624, 20.912], [2.31, 10.197, 22.725], [0.261, 5.77, 17.316], [5.807, 2.14, 22.67], [2.209, 6.078, 18.942], [4.014, 7.121, 18.678], [2.312, 4.947, 22.726], [4.06, 0.846, 22.3], [9.306, 2.14, 22.671], [4.06, 4.623, 20.911], [5.807, 7.389, 22.673], [9.31, 3.511, 21.199], [6.192, 9.91, 15.036], [7.56, 0.846, 22.298], [4.059, 9.873, 20.911], [9.392, 8.175, 19.042], [5.686, 3.205, 18.99], [5.809, 8.761, 21.2], [6.09, 4.636, 17.618], [7.555, 2.099, 20.714], [7.964, 5.592, 17.888], [0.628, 1.645, 18.588], [9.31, 4.948, 22.725], [7.411, 8.57, 17.052], [7.56, 4.626, 20.909], [1.216, 0.758, 16.503], [7.054, 1.877, 12.518], [4.227, 6.055, 15.153], [9.935, 3.4, 11.996], [4.046, 5.382, 17.416], [9.155, 10.365, 15.078], [3.942, 0.237, 16.76], [2.597, 9.523, 15.742], [2.061, 1.01, 14.028], [9.28, 3.335, 19.04]]}, "run_times": ["melt and quench of 2 cells with the learned potential PET-MAD, 64 runs (153 atoms): 3,071 to 5,132 s each on 4 vCPUs (AMD EPYC, Intel Xeon).", "r²SCAN relaxation, 125 runs (153 atoms): 310 to 4,930 s each on 16 vCPUs (AMD EPYC, Intel Xeon).", "HSE06 single point, 4 runs (153 atoms): 398 to 984 s each on 16 vCPUs (AMD EPYC, Intel Xeon).", "r²SCAN relaxation, with no result as it passed its time limit: 21,604 s on 16 vCPUs (AMD EPYC)."]}